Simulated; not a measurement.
{"property": "capture of carriers at a defect's level", "host": "wurtzite GaN", "formula": "GaN", "space_group": "P6_3mc", "defect": "As on a site of N next to Ca on a site of Ga", "symbol": "As_N–Ca_Ga", "level": "(+1/0)", "method": "Every value is calculated by DFT, and not measured, in our plane-wave PAW DFT code. Each is under its method's name: the screened hybrid HSE06; DD-r²SCAN, which is r²SCAN with a share of 1/ε∞ = 0.184 of unscreened exact exchange; the middle-range hybrid HISS; or plain r²SCAN, whose gap is too narrow. The cell has 156 sites, on r²SCAN's lattice, with one mean-value k-point and smooth cutoffs centred on 480 eV (HSE06 and HISS) and 510 eV (DD-r²SCAN and r²SCAN). Each charge's start came from a search of many sites, shapes and spins in r²SCAN and HSE06, on an earlier build. HSE06 relaxed those starts. To find two states that a downhill path joins, one charge's structure is then given the other charge and relaxed. Each method relaxed both states at those spins, and followed each along the line through the minima, with closed shells kept unpolarised. Lower electronic states were searched for at both minima's structures, and not at the other points. The points take a looser SCF tolerance than the default, which moved a test's energy by under 0.2 meV. Where the carrier leaves its orbital on the defect, the difference of the two curves is extended as a straight line. Levels have Kumagai and Oba's correction (Phys. Rev. B 89, 195205), and count from that method's own band edges. The ions beyond the cell are added, as a second vibration that a point charge displaces, to the relaxation energies, Huang–Rhys factors, light, barriers and cross-sections. Cross-sections follow Alkauskas, Yan and Van de Walle (Phys. Rev. B 90, 075202), on each method's anharmonic curves. All take HSE06's electron–phonon coupling with the bands within 26 meV of the edge, uncorrected for the cell's charge, and a point charge's Sommerfeld factor at HSE06's harmonic mean mass. That analysis is by our own code. There is no spin–orbit coupling, dispersion term, vibrational entropy or narrowing of the gap by vibrations.", "lab_check": {"result": "This kind missed most of the marks that were set before it was compared with measurements. Only its levels passed. The figures are HSE06's, mostly for Si, Ge and GaN, and no gate oxide or silicon nitride was checked.", "levels": "Passed in HSE06 and DD-r²SCAN, and missed in the other two. 55 of 57 were found, and missed by 0.13 eV on average (10% of the gap), and by up to 0.67. DD-r²SCAN's missed by 0.13, HISS's by 0.18 and r²SCAN's by 0.28. Differences within a host missed by 0.14 eV, which is 90% of their mean size, though those over 0.2 eV had the right sign in 93% of pairs. The only three in oxides (Ga₂O₃ and ZnO) were all about 0.4 eV too shallow (34 to 71% of their depth). HSE06's gaps of GaN and AlN are 8% too narrow, and the other hybrids' 5 to 16% too wide. Oxides' gaps may be further off.", "relaxation_energies": "Missed. 20 were too large by 0.17 eV on average (53% of the measured mean), as an offset and not a factor, and the other hybrids' were larger still. In GaN about 0.07 eV of that comes from how the measured ones are defined. Changes within a host were good to 28%, and those over 0.1 eV had the right sign in 96% of pairs. Ten phonon energies were 37% too low, largely as they leave out the ions beyond the cell.", "light": "Missed. All 16 energies were too low, by 0.45 eV on average (17%; DD-r²SCAN's missed by 12% and HISS's by 11%) and by up to 1.3 in ZnO, though changes over 0.2 eV within a host all had the right sign. Ten widths in GaN were within 11% on average, but their order was unreliable.", "cross_sections": "Missed badly. 30 of 44 got a value. The 16 that release under three times their relaxation energy were off by a median factor of 10, and by up to 10⁵. The other 14 were off by a median factor of about 6,000, and by up to 10¹⁰ or more, nearly all too low, as were all 7 at attractive centres.", "barriers": "Missed. The cross-sections' own had a value for only 11, which missed by 0.02 eV on average, or as much as their size. Of the 16 classical barriers on the curves, 8 were under 0.1 eV, and the rest were 0.12 to 2.3 eV. So a high barrier or a small cross-section here doesn't show that the real capture is slow."}, "known_error": "A random sample, of 69 levels of 25 defects, was repeated in HSE06 in a cell about twice as large, at one k-point. In gaps over 2 eV the levels moved by 0.3% of the gap on average, the relaxation energies by 1.5% of their mean and the barriers by 5% of theirs. In narrower gaps those were 1.3%, 7% and 27%, the last mostly in a few cases. Cross-sections typically moved under twofold, but at worst by over 10⁵ (in Ge). By the later, fuller set of those repeats, about one in nine distances between the minima, and one in seven Huang–Rhys factors, moved by 10% or more. Searching 26 crossings in all coordinates changed their barriers by about 20% of their mean, and lowered 5 by over 0.1 eV. In a small cell, VASP's HSE06 repeated 172 sums of the two relaxation energies to 0.3% of their mean in the wider gaps, and to 0.5% in the narrower. In one more it ended in another electronic state, and was 55% higher. A barrier that rests on an extended curve is rough. Searching 61 defects again, with three times the random moves, found a lower state at 7 of their 183 stable charges (4%).", "definitions": "Q is the mass-weighted distance along the straight line from the higher charge's minimum (x = 0) to the lower's (x = 1). A charge's relaxation energy is its energy at the other's structure above its own minimum. Its phonon energy is from the cell's curvature along Q about that minimum, and its Huang–Rhys factor counts the phonons in its relaxation. A barrier on the curves is the least classical energy at which the two states meet, with the carrier at its band's edge. Tunnelling or a crossing off the line can make a real activation energy far lower, and a repulsive centre's field adds to it. Marcus's is (released − λ)²/4λ, for the mean relaxation energy λ, where the two are within twofold. A capture is inverted if it releases more than the final charge's relaxation energy. Light's energies are vertical ones, between the level and that band's edge. They're given where they lie in the gap and both charges keep the carrier on the defect, and don't show that it glows. A width is at half height, for a Gaussian. It takes one vibration along the line for all those in the cell, and so is narrower than they would give wherever soft and stiff ones both take part. A cross-section is for direct capture by many phonons alone, into one final structure, and is the coefficient over √(3kT/m), with the density-of-states mass. It leaves out capture through excited or hydrogen-like states, other vibrations, Auger capture and light, so a real one can be far larger. The carrier is taken to be in its band, though many oxides trap holes by themselves. A host's atom between the sites, with an empty site beside it, has sometimes just swung aside by about 1 Å, with its bonds whole. A small v is a vacancy.", "notes_with_values_in_HSE06_unless_they_name_another_method": ["Some of these results are doubtful; see the notes after them."], "band_gap_eV": {"HSE06": 3.21, "DD-r²SCAN": 3.69, "HISS": 4.06, "r²SCAN": 2.36}, "level_above_valence_band_eV": {"HSE06": 0.08, "DD-r²SCAN": 0.16, "HISS": 0.18, "r²SCAN": -0.16}, "distance_between_the_minima_u½Å": {"HSE06": 2.44, "DD-r²SCAN": 2.11, "HISS": 2.85, "r²SCAN": 0.64}, "longest_move_of_an_atom_Å": {"HSE06": 0.21, "DD-r²SCAN": 0.18, "HISS": 0.26, "r²SCAN": 0.04}, "part_of_each_relaxation_energy_from_ions_beyond_the_cell_eV": 0.14, "states": [{"charge": 1, "net_spin_μB": 0, "structure_in_HSE06": "One As lies on a 4-fold site of N, with 4 Ga at 2.30 to 2.95 Å and 1 Ca at 2.76 Å. One Ca lies 0.52 Å from a 4-fold site of Ga, with 4 N at 2.18 to 2.56 Å and 1 As at 2.76 Å. Those two atoms are 2.76 Å apart.", "relaxation_energy_eV": {"HSE06": 0.32, "DD-r²SCAN": 0.3, "HISS": 0.44, "r²SCAN": 0.19}, "phonon_energy_meV": {"HSE06": 17, "DD-r²SCAN": 19, "HISS": 19, "r²SCAN": 31}, "Huang_Rhys_factor": {"HSE06": 12.0, "DD-r²SCAN": 10.0, "HISS": 17.0, "r²SCAN": 3.0}}, {"charge": 0, "net_spin_μB": 1, "structure_in_HSE06": "One As lies on a 4-fold site of N, with 3 Ga at 2.28 Å and 1 Ca at 2.63 Å. One Ca lies 0.61 Å from a 4-fold site of Ga, with 4 N at 2.18 to 2.50 Å, 1 As at 2.63 Å and 3 Ga at 2.83 Å. Those two atoms are 2.63 Å apart.", "relaxation_energy_eV": {"HSE06": 0.47, "DD-r²SCAN": 0.44, "HISS": 0.61, "r²SCAN": 0.21}, "phonon_energy_meV": {"HSE06": 21, "DD-r²SCAN": 23, "HISS": 22, "r²SCAN": 36}, "Huang_Rhys_factor": {"HSE06": 17.0, "DD-r²SCAN": 14.0, "HISS": 23.0, "r²SCAN": 3.3}}], "electron_capture": {"reaction": "As_N–Ca_Ga(+1) + e⁻ → As_N–Ca_Ga(0)", "centre": "attractive", "energy_released_eV": {"HSE06": 3.13, "DD-r²SCAN": 3.53, "HISS": 3.88, "r²SCAN": 2.52}, "barrier_rests_on_an_extended_curve_in": "HSE06", "barrier_on_the_curves_eV": {"HSE06": "over 2.5", "DD-r²SCAN": "over 2.5", "HISS": "over 2.5", "r²SCAN": "over 2.5"}, "Marcus's_barrier_eV": {"HSE06": "over 2.5", "DD-r²SCAN": "over 2.5", "HISS": "over 2.5", "r²SCAN": "over 2.5"}, "emitted_light_eV": {"HSE06": 2.66, "DD-r²SCAN": 3.09, "HISS": 3.27, "r²SCAN": 2.32}, "its_width_at_0_K_eV": {"HSE06": 0.35, "DD-r²SCAN": 0.35, "HISS": 0.37, "r²SCAN": 0.3}, "doubts_on_the_cross_section": "In HSE06 the capture releases over three times its relaxation energy, where one vibration gives far too little, and other routes usually take over. An attractive centre often captures much faster through its hydrogen-like states.", "direct_multiphonon_cross_section_at_300_K_cm²": {"HSE06": "under 1e-24", "DD-r²SCAN": "under 1e-24", "HISS": "under 1e-24", "r²SCAN": "under 1e-24"}, "in_HSE06": {"coupling_eV_per_u½Å": 0.014, "coupling_taken_at": "As_N–Ca_Ga(+1)", "Sommerfeld_factor_at_300_K": 7.4}}, "hole_capture": {"reaction": "As_N–Ca_Ga(0) + h⁺ → As_N–Ca_Ga(+1)", "centre": "neutral", "energy_released_eV": {"HSE06": 0.08, "DD-r²SCAN": 0.16, "HISS": 0.18, "r²SCAN": -0.16}, "barrier_on_the_curves_eV": {"HSE06": 0.06, "DD-r²SCAN": 0.02, "HISS": 0.05}, "Marcus's_barrier_eV": {"HSE06": 0.06, "DD-r²SCAN": 0.03, "HISS": 0.06, "r²SCAN": 0.16}, "absorbed_light_that_frees_the_carrier_eV": {"HSE06": 0.55, "DD-r²SCAN": 0.6, "HISS": 0.79}, "direct_multiphonon_cross_section_at_300_K_cm²": {"HSE06": 3.9e-17, "DD-r²SCAN": 1.6e-16, "HISS": 5.9e-17}, "its_range_among_the_hybrids_in_decades": 0.6, "in_HSE06": {"coupling_eV_per_u½Å": 0.0035, "coupling_taken_at": "As_N–Ca_Ga(+1)", "Sommerfeld_factor_at_300_K": 1.0, "coefficient_at_300_K_cm³_per_s": 3.9e-10, "cross_section_cm²": {"150 K": 3.1e-17, "450 K": 4.4e-17}, "its_activation_energy_near_300_K_eV": 0.01}}, "agreement_between_methods": {"the_level_lies": {"in the gap's lower half": "HSE06, DD-r²SCAN and HISS", "outside the gap": "r²SCAN"}, "the_lower_barrier_on_the_curves_is": {"the hole's": "HSE06, DD-r²SCAN, HISS and r²SCAN"}, "the_electron's_capture_is": {"inverted": "HSE06, DD-r²SCAN, HISS and r²SCAN"}, "the_hole's_capture_is": {"not inverted": "HSE06, DD-r²SCAN, HISS and r²SCAN"}, "range_of_λ_among_the_hybrids_as_percent_of_its_mean": 36}, "atoms_in_HSE06": {"orbital_that_takes_the_carrier": "By Löwdin's projections at x = 0.5 and one k-point, which can make like atoms differ, it has 51% on As1 (mostly p), 6% on N5 (mostly p), 6% on N7 (mostly p) and 6% on N6 (mostly p), and 7% on the half of the atoms that is furthest from the defect.", "bonds_and_near_distances_that_change_most_Å_from_+1_to_0": ["Ga4–As1 2.949 → 3.116", "As1–Ca1 2.756 → 2.632", "N4–Ca1 2.561 → 2.502", "Ga4–N8 1.929 → 1.962", "N4–Ga6 2.033 → 2.008", "Ga5–N5 1.968 → 1.944"], "columns": "atom | place at x = 0, in Å from the defect's middle | move to x = 1, in Å | moments at x = 0 and 1, in μB | Bader charges likewise", "nearest_atoms": ["As1 | -0.01 0.00 1.38 | 0.00 0.00 -0.21 | 0.00 0.53 | -0.56 -0.82", "Ca1 | 0.01 0.00 -1.38 | 0.00 0.00 -0.09 | 0.00 0.10 | 1.42 1.40", "N1 | 1.88 -1.08 -1.56 | 0.01 -0.01 -0.04 | 0.00 0.02 | -1.73 -1.73", "N2 | 0.00 2.17 -1.56 | 0.00 0.01 -0.03 | 0.00 0.02 | -1.73 -1.73", "N3 | -1.88 -1.07 -1.56 | -0.01 -0.01 -0.04 | 0.00 0.02 | -1.73 -1.73", "Ga1 | -1.97 -1.13 1.78 | 0.06 0.03 0.03 | 0.00 0.02 | 1.53 1.51", "Ga2 | 0.00 2.26 1.77 | 0.00 -0.07 0.03 | 0.00 0.02 | 1.53 1.51", "Ga3 | 1.96 -1.13 1.77 | -0.06 0.04 0.03 | 0.00 0.02 | 1.52 1.51", "N4 | 0.01 0.01 -3.94 | 0.00 0.00 -0.03 | 0.00 0.01 | -1.69 -1.70", "Ga4 | -0.01 -0.01 4.33 | 0.00 0.00 -0.05 | 0.00 0.01 | 1.68 1.69", "N5 | -0.01 1.86 3.70 | 0.00 0.02 0.03 | 0.00 0.05 | -1.62 -1.66", "N6 | -1.63 -0.94 3.70 | -0.01 -0.01 0.02 | 0.00 0.05 | -1.62 -1.67", "N7 | 1.62 -0.93 3.70 | 0.01 -0.01 0.02 | 0.00 0.05 | -1.62 -1.66", "Ga5 | -1.63 2.78 4.34 | 0.01 0.00 0.01 | 0.00 0.00 | 1.69 1.69", "Ga6 | 0.01 0.01 -5.97 | 0.00 0.00 -0.01 | 0.00 0.00 | 1.68 1.68", "N8 | -0.01 -0.01 6.26 | 0.00 0.00 -0.01 | 0.00 0.00 | -1.68 -1.69"]}, "curves_in_HSE06": {"columns": "x | Q in u½Å | the cell's energy in eV above its own minimum, of As_N–Ca_Ga(+1) | of As_N–Ca_Ga(0). Brackets mark a point that the curve leaves out, as one charge's electrons are changing their state there or before it, and a dash one that wasn't obtained.", "points": ["-2.75 | -6.72 | 2.624 | (5.136)", "-2.12 | -5.18 | 1.428 | 3.453", "-1.49 | -3.64 | 0.640 | 2.143", "-0.84 | -2.05 | 0.181 | 1.140", "0.00 | 0.00 | 0.000 | 0.328", "0.25 | 0.61 | 0.013 | 0.183", "0.50 | 1.22 | 0.048 | 0.081", "0.75 | 1.83 | 0.104 | 0.020", "1.00 | 2.44 | 0.177 | 0.000", "1.66 | 4.06 | 0.441 | 0.138", "2.38 | 5.80 | (0.818) | 0.600", "3.10 | 7.57 | – | 1.247", "4.22 | 10.32 | – | 3.048"]}, "host_crystal": {"primitive_cell_Å": ["3.1839 0.0000 0.0000", "-1.5920 2.7574 0.0000", "0.0000 0.0000 5.1846"], "supercell_matrix": [[3, -1, 1], [-2, -3, 2], [1, -2, -2]], "nearest_image_Å": 12.6, "means_over_directions_in_r²SCAN": {"optical_permittivity": 5.43, "static_permittivity": 9.95, "mean_longitudinal_optical_phonon_meV": 91}, "masses_of_one_band_and_valley_in_HSE06": {"electron": {"density_of_states": 0.2, "harmonic_mean": 0.2}, "hole": {"density_of_states": 1.4, "harmonic_mean": 0.51}}}, "notes_on_the_results": {"notes_with_values_in_HSE06_unless_they_name_another_method": ["This As_N–Ca_Ga(+1) lies 0.63 eV above the lowest that was found at that charge, and so is metastable. The level between the two charges' lowest states is at 0.71 eV from the valence band's edge.", "At its own structure As_N–Ca_Ga(+1) has a lower electronic state than the one whose values are given: by 0.06 eV in DD-r²SCAN (net spin 0 μB), 0.03 eV in HISS (net spin 0 μB) and 0.17 eV in r²SCAN (net spin 2 μB).", "At the other charge's structure As_N–Ca_Ga(+1) has a lower electronic state than the one whose values are given: by 0.22 eV in HSE06 (net spin 2 μB), 0.30 eV in DD-r²SCAN (net spin 2 μB), 0.24 eV in HISS (net spin 2 μB) and 0.21 eV in r²SCAN (net spin 2 μB).", "In r²SCAN the level lies outside the gap, so one of the two charges would give up its carrier to a band."]}, "run_times": ["HSE06 relaxation and search for lower electronic states in our DFT code, 4 runs (156 atoms): 22 to 55 s each on one H100.", "HSE06 in our DFT code: both charges' relaxations, the points of both curves, and the searches for lower electronic states (156 atoms): 262 s on one H100.", "HSE06 relaxation of the perfect supercell, and band edges in the primitive cell, in our DFT code (156 atoms): 19 s on one H200.", "HSE06 electron–phonon couplings with the band edges in our DFT code (156 atoms): 66 s on one H100.", "DD-r²SCAN in our DFT code: both charges' relaxations, the points of both curves, and the searches for lower electronic states (156 atoms): 711 s on one H100.", "DD-r²SCAN relaxation of the perfect supercell, and band edges in the primitive cell, in our DFT code (156 atoms): 17 s on one H200.", "HISS in our DFT code: both charges' relaxations, the points of both curves, and the searches for lower electronic states (156 atoms): 532 s on one H100.", "HISS relaxation of the perfect supercell, and band edges in the primitive cell, in our DFT code (156 atoms): 28 s on one H200.", "r²SCAN in our DFT code: both charges' relaxations, the points of both curves, and the searches for lower electronic states (156 atoms): 918 s on 32 vCPUs (AMD EPYC 9755).", "r²SCAN relaxation of the perfect supercell, and band edges in the primitive cell, in our DFT code (156 atoms): 12 s on one H200."]}